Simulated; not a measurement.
{"formula": "TmPt3", "space_group": "Pm-3m", "property": "relaxed structure and ground state", "method": {"name": "PBEsol", "program": "our DFT code", "in_general": "The crystal is relaxed with density functional theory in our DFT code, a plane-wave PAW code, using PBEsol, a GGA functional, with spin. DFT starts from a learned potential's guess (PET-MAD or PET-OMat) where that lies near the starting structure, and from the starting structure too where the guess goes far. A few collinear magnetic orders are tried wherever a moment survives, and the relaxation keeps the starting symmetry unless such an order lowers it. All this is at 0 K, for perfectly ordered crystals, without zero-point energy, spin–orbit coupling, a Hubbard U or long-range dispersion forces.", "caveats": ["Holding 4f in the core can leave false steps in formation energy against La and Lu, which keep it in the valence. We haven't measured them in PBEsol. A frozen 4f shell overstates the lanthanides' contraction. In our r²SCAN tests against measured cells, insulators' volumes were typically 2% too large with Pr or Nd and 1 to 2% too small with Dy to Tm, against 0.5% too large with Y, La or Lu.", "Our PAW files hold the 4f electrons of Tm in the core, as those of a trivalent ion, so its 4f moments and levels are left out unless a method treats that shell by name."]}, "notes": ["Tm is calculated as trivalent, with its 4f electrons held in the core, so their moment and levels are left out. Its PAW file is pslibrary's, regenerated by Quantum ESPRESSO 7.5's atomic code with an added f projector that was set by agreement with VASP.", "Holding 4f in the core can leave false steps in formation energy against La and Lu, which keep it in the valence. We haven't measured them in PBEsol. A frozen 4f shell overstates the lanthanides' contraction. In our r²SCAN tests against measured cells, insulators' volumes were typically 2% too large with Pr or Nd and 1 to 2% too small with Dy to Tm, against 0.5% too large with Y, La or Lu."], "values": {"volume_Å3_per_atom": 16.34, "density_g_per_cm3": 19.16, "formation_energy_eV_per_atom": -1.085, "band_gap_eV": 0.0, "magnetic_order_without_4f_moments": "none"}, "structure": {"cell": {"a": 4.028}, "sites": [["Tm", "1a", 0, 0, 0], ["Pt", "3c", 0, 0.5, 0.5]], "relaxed_in": "PBEsol", "starting_structure": "a measured one from the Crystallography Open Database", "before_relaxation": {"space_group": "Pm-3m", "cell": {"a": 4.04}, "sites": [["Tm", "1a", 0, 0, 0], ["Pt", "3c", 0, 0.5, 0.5]]}}, "measured": ["Measured at an unlisted temperature: a = 4.040 Å (Erdmann and Keller, Journal of Solid State Chemistry 7, 40, 1973; COD 1523571). The relaxed volume is 0.9% smaller."], "notes_on_the_results": {"notes": ["Relaxed TmPt₃: space group Pm-3m, 4 atoms in the primitive cell, 16.34 Å³ per atom, 19.16 g/cm³", "Neighbours: Tm has 12 Pt at 2.85 Å [cuboctahedron]. Pt has 4 Tm at 2.85 Å and 8 Pt at 2.85 Å [cuboctahedron].", "Formation energy: −1.085 eV per atom, from hcp Tm (space group P6_3/mmc) and fcc Pt (space group Fm-3m).", "Magnetism: no moments. No lower state came from starting with parallel spins. Tm's 4f moment is left out, since its 4f electrons are held in the core.", "Band gap (PBEsol): none, so it is a metal. The density of states at the Fermi level, averaged over about 0.1 eV, is 0.75 per eV per atom."]}, "run_times": {"this_calculation": ["Our DFT code, PBEsol single point, 4 runs (4 atoms): from 1 s (500 k-points, light settings) to 2 s (500 k-points, spin-polarised, light settings) on 4 vCPUs (AMD EPYC), summing to 7 s.", "Our DFT code, PBEsol relaxation, 2 runs (4 atoms): 9 s (3,456 k-points, 4 steps) and 16 s (9×9×9 k-mesh, 8 steps) on 4 vCPUs (AMD EPYC).", "Our DFT code, PBEsol single point with band energies (4 atoms, 686 k-points, bands at 140 k-points): 3 s on 4 vCPUs (AMD EPYC).", "Together these used 2.3 vCPU-minutes."]}}